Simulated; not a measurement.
{"material": "amorphous Al₇₆Ti₂₄ oxide", "family": "silicate glasses and oxynitrides", "design": {"base": "Al", "second": "Ti", "second_percent": 24, "third": null, "third_percent": 0, "fourth": null, "fourth_percent": 0, "nitrogen": 0}, "nominal_atomic_percent": {"Al": 29.01, "O": 61.83, "Ti": 9.16}, "method": "One cell of this glass, which learned potentials quenched from the melt and DFT then relaxed. One cell's values scatter about the glass's. Springs kept the hot anions from pairing. So fast a quench leaves more disorder than a real glass has, and the composition may really crystallise or unmix. VASP then calculated the cells in r²SCAN+rVV10 at one k-point, without spin. A learned potential proposes how the ions follow a strain or a field, and directions in which it slides are pinned. That can leave one cell's modulus a fifth too high. The moduli are Voigt's averages, an upper bound. Neighbours are counted within 1.32 times the cation's usual distance to its three nearest anions, and their means are over the cations. The mean bond length averages each kind of bond's median. The formation energy is from the elements' crystals and molecules, with no correction. The electrons' responses are plain r²SCAN's. The spectrum is of independent electrons on a finer mesh, with the empty bands raised by HSE06's shift. Tauc's line is fitted where α is 30,000 to 200,000 per cm, and no gap is given where it ends well below the cells' lowest transitions. The index is at 633 nm, from ε∞ in a finite field, with that spectrum's dispersion.", "check_against_measurements": {"summary": "Against measurements on dense films and bulk glasses of oxides and oxynitrides, this method's mean error, and its root-mean-square error in a change, were: density 1% low and 5% (45 cases); Young's modulus 18% low and 21% (29 cases); index 1% high and 3% (34 cases); dielectric constant κ 3% low and 37% (76 cases); Tauc gap 13% low and 23% (31 cases, and 1 with no value). Over amorphous materials of all sorts, they were 1% high and 2% for 50 bond lengths, and 1% high and 13% for 53 coordination numbers. No formation energy or thermal conductivity was compared.", "properties": {"density": {"bar": "met", "least_change_taken_as_resolved": "12%"}, "Young's modulus": {"bar": "missed, with an error in a change of 21% (23% among films), against a bar of 11% and 64% for predicting no change", "least_change_taken_as_resolved": "26%"}, "refractive index": {"bar": "missed, with an error in a change of 4.1% among films, against a bar of 3.5% and 19% for predicting no change", "least_change_taken_as_resolved": "7%"}, "dielectric constant κ": {"bar": "missed, with an error in a change of 37% (45% among films), against a bar of 15% and 90% for predicting no change", "least_change_taken_as_resolved": "45%"}, "Tauc gap": {"bar": "missed, with an error in a change of 23%, against a bar of 9% and 39% for predicting no change", "least_change_taken_as_resolved": "26%"}, "mean bond length": {"bar": "missed, with an error in a change of 2.7% among films, against a bar of 2% and 22% for predicting no change", "least_change_taken_as_resolved": "4%"}, "mean coordination number": {"bar": "missed, with an error in a change of 13% (15% among films), against a bar of 10% and 69% for predicting no change", "least_change_taken_as_resolved": "17%"}}}, "atoms_in_the_cell": {"Al": 30, "O": 63, "Ti": 9}, "density_g_per_cm3": 3.336, "youngs_modulus_gpa": 138.877, "mean_coordination": 4.846, "mean_bond_length_angstrom": 1.849, "formation_energy_ev_per_atom": -3.198, "bulk_modulus_gpa": 105.908, "shear_modulus_gpa": 54.188, "failures": [], "structure_from_the_learned_potential": {"cubic_cell_side_angstrom": 10.376, "positions_angstrom": {"Al": [[4.891, 9.865, 7.247], [2.47, 2.809, 3.69], [10.317, 6.495, 0.745], [6.134, 1.57, 10.176], [2.882, 0.787, 6.118], [8.643, 10.134, 10.171], [1.126, 0.602, 3.155], [4.05, 0.716, 1.66], [6.812, 8.433, 8.908], [10.352, 2.05, 0.497], [0.303, 9.009, 5.451], [2.248, 4.104, 0.891], [7.712, 4.31, 5.081], [9.483, 2.963, 3.534], [6.422, 9.558, 1.624], [9.374, 8.815, 2.629], [8.247, 2.382, 8.277], [4.327, 4.331, 9.163], [7.489, 6.801, 1.917], [10.312, 4.089, 6.725], [3.072, 3.675, 6.732], [2.559, 9.005, 3.971], [7.917, 7.596, 4.957], [4.483, 4.819, 2.268], [2.738, 7.721, 6.383], [3.895, 9.203, 9.993], [4.775, 7.437, 2.992], [5.139, 5.716, 5.499], [0.34, 0.869, 7.906], [3.14, 1.48, 9.296]], "O": [[1.369, 7.519, 7.532], [9.643, 3.205, 1.659], [1.867, 0.068, 4.822], [9.956, 2.531, 7.652], [2.378, 8.2, 10.056], [9.471, 3.963, 5.123], [4.998, 7.939, 9.328], [3.664, 2.967, 8.318], [9.429, 5.451, 7.52], [6.381, 9.139, 7.394], [1.589, 4.503, 6.783], [1.619, 7.904, 4.982], [8.858, 5.806, 1.296], [4.641, 9.434, 1.198], [5.879, 5.162, 9.13], [6.971, 7.469, 0.245], [0.244, 0.637, 1.535], [1.885, 9.416, 2.441], [6.496, 2.937, 4.988], [3.286, 5.711, 8.82], [10.026, 9.765, 3.95], [7.672, 1.362, 6.752], [3.998, 4.351, 0.508], [7.875, 3.938, 3.208], [2.054, 1.132, 7.715], [1.376, 5.562, 0.463], [8.914, 1.507, 9.788], [7.493, 9.338, 4.931], [8.601, 8.89, 8.905], [6.373, 8.019, 2.624], [0.036, 8.121, 1.371], [2.869, 2.516, 5.397], [4.171, 8.633, 3.998], [4.193, 6.649, 1.504], [6.757, 10.262, 10.187], [7.5, 3.904, 6.983], [8.396, 1.536, 3.924], [0.733, 2.298, 3.692], [1.575, 2.695, 0.013], [2.673, 0.235, 0.239], [4.111, 6.751, 6.338], [6.961, 2.541, 1.118], [2.876, 1.363, 2.777], [6.431, 2.335, 8.628], [4.272, 0.079, 8.79], [0.288, 10.25, 9.465], [2.642, 4.212, 2.636], [4.763, 1.081, 6.363], [8.269, 9.626, 1.539], [7.0, 6.006, 5.281], [3.34, 9.386, 6.564], [4.478, 1.794, 0.279], [10.056, 10.326, 6.519], [5.026, 3.235, 2.912], [5.809, 0.67, 2.55], [8.337, 4.02, 9.628], [4.801, 4.179, 6.421], [9.39, 7.811, 6.005], [10.283, 6.901, 9.424], [8.624, 7.358, 3.328], [4.763, 5.811, 3.778], [7.562, 6.928, 8.061], [6.394, 5.349, 1.542]], "Ti": [[9.409, 7.406, 7.884], [5.359, 6.5, 0.062], [5.918, 2.474, 6.667], [7.994, 4.087, 1.182], [1.209, 9.557, 0.599], [6.483, 2.316, 3.079], [7.669, 5.112, 8.321], [8.439, 0.377, 5.363], [1.854, 6.693, 9.127]]}}, "structure_relaxed_by_dft": {"cubic_cell_side_angstrom": 10.382, "positions_angstrom": {"Al": [[4.889, 9.872, 7.245], [2.465, 2.81, 3.694], [10.331, 6.502, 0.751], [6.136, 1.574, 10.185], [2.873, 0.786, 6.123], [8.644, 10.139, 10.182], [1.127, 0.605, 3.158], [4.044, 0.72, 1.653], [6.817, 8.438, 8.909], [10.356, 2.057, 0.504], [0.303, 9.012, 5.464], [2.243, 4.107, 0.895], [7.715, 4.311, 5.085], [9.49, 2.97, 3.533], [6.422, 9.569, 1.627], [9.38, 8.821, 2.636], [8.257, 2.399, 8.296], [4.324, 4.335, 9.175], [7.503, 6.812, 1.913], [10.322, 4.09, 6.727], [3.08, 3.666, 6.733], [2.568, 9.017, 3.978], [7.922, 7.598, 4.965], [4.469, 4.825, 2.276], [2.735, 7.723, 6.398], [3.897, 9.201, 9.996], [4.78, 7.446, 2.997], [5.137, 5.72, 5.511], [0.333, 0.871, 7.918], [3.145, 1.477, 9.293]], "O": [[1.367, 7.538, 7.55], [9.645, 3.21, 1.661], [1.866, 0.072, 4.821], [9.959, 2.537, 7.653], [2.383, 8.206, 10.062], [9.472, 3.955, 5.13], [5.013, 7.938, 9.348], [3.658, 2.973, 8.33], [9.424, 5.452, 7.514], [6.378, 9.138, 7.389], [1.595, 4.5, 6.788], [1.627, 7.916, 4.993], [8.861, 5.811, 1.277], [4.645, 9.444, 1.194], [5.878, 5.165, 9.138], [6.985, 7.47, 0.236], [0.245, 0.638, 1.537], [1.886, 9.423, 2.446], [6.509, 2.931, 4.981], [3.276, 5.71, 8.828], [10.031, 9.77, 3.959], [7.684, 1.365, 6.748], [3.995, 4.358, 0.515], [7.878, 3.944, 3.207], [2.05, 1.135, 7.727], [1.384, 5.571, 0.468], [8.934, 1.505, 9.793], [7.506, 9.345, 4.922], [8.608, 8.9, 8.913], [6.374, 8.023, 2.61], [0.038, 8.125, 1.379], [2.868, 2.508, 5.399], [4.184, 8.649, 4.0], [4.203, 6.648, 1.507], [6.761, 10.273, 10.202], [7.503, 3.9, 6.984], [8.405, 1.535, 3.909], [0.73, 2.298, 3.693], [1.57, 2.701, 0.017], [2.675, 0.237, 0.238], [4.111, 6.755, 6.353], [6.966, 2.542, 1.111], [2.873, 1.373, 2.769], [6.441, 2.323, 8.63], [4.272, 0.07, 8.792], [0.297, 10.242, 9.476], [2.64, 4.216, 2.641], [4.768, 1.087, 6.372], [8.274, 9.63, 1.545], [7.001, 6.011, 5.293], [3.335, 9.393, 6.568], [4.478, 1.796, 0.272], [10.066, 10.336, 6.526], [5.026, 3.242, 2.905], [5.81, 0.68, 2.542], [8.331, 4.008, 9.624], [4.802, 4.173, 6.414], [9.396, 7.811, 6.008], [10.288, 6.904, 9.434], [8.626, 7.359, 3.328], [4.766, 5.821, 3.785], [7.578, 6.934, 8.074], [6.408, 5.349, 1.547]], "Ti": [[9.418, 7.411, 7.895], [5.372, 6.497, 0.068], [5.954, 2.456, 6.669], [7.989, 4.096, 1.186], [1.214, 9.563, 0.603], [6.48, 2.322, 3.078], [7.677, 5.119, 8.319], [8.456, 0.379, 5.348], [1.85, 6.696, 9.139]]}}, "run_times": ["melt and quench on the learned potential PET-MAD-S 1.6 (with VASP's single points, to correct its pressure), 6 runs (97 to 102 atoms): 4,474 to 6,767 s each on 4 vCPUs (AMD EPYC).", "r²SCAN+rVV10 relaxation in VASP, 6 runs (97 to 102 atoms): 310 to 1,076 s each on 16 vCPUs (AMD EPYC).", "r²SCAN response to a field in VASP, 4 runs (97 to 102 atoms): 713 to 1,248 s each on 16 vCPUs (AMD EPYC).", "r²SCAN+rVV10 force constants in VASP, 4 runs (97 to 102 atoms): 474 to 1,117 s each on 16 vCPUs (AMD EPYC, Intel Xeon).", "r²SCAN+rVV10 elastic constants in VASP, 6 runs (97 to 102 atoms): 678 to 1,417 s each on 16 vCPUs (AMD EPYC).", "HSE06 levels in VASP, 4 runs (97 to 102 atoms): 96 to 188 s each on 16 vCPUs (AMD EPYC, Intel Xeon).", "r²SCAN optical spectrum in VASP, 4 runs (97 to 102 atoms): 325 to 619 s each on 16 vCPUs (AMD EPYC)."]}